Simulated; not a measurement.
{"material": "amorphous Sm₀.₇Ba₀.₃O₁.₃₅ on GaN", "family": "amorphous insulators on GaN and silicon carbide", "design": {"channel": "GaN", "host": "Sm", "guest": "Ba", "share": 0.3, "nitrogen": 0}, "what": "one cell of amorphous Sm₀.₇Ba₀.₃O₁.₃₅", "formula": "Ba12Sm28O54", "method": "Quenched from the melt with the learned potential PET-MAD, which also gave the vibrations, and relaxed with its cell in r²SCAN (our DFT code). The gap with vibrations is from one snapshot, so its difference from the gap at rest is noisy. A gap is at Γ. It passes over one filled level for every 20 anions, and up to as many empty ones that are spread over fewer than ten atoms. The optical permittivity is from r²SCAN in VASP.", "check_against_measurements": {"summary": "Barriers for holes were compared with 18 photoemission values from three groups, mostly of simple oxides on GaN. A change of insulator within one group's values was 0.63 eV off, against 1.03 eV for predicting no change, but among the metal oxides alone it was hardly better than predicting no change. Barriers for electrons failed the same check (1.6 eV off, no better than no change), and oxynitrides, the interface's own dipole and the other properties are unchecked.", "properties": {"barrier for holes": {"bar": "missed, with an error in a change of 0.63 eV, where 0.5 was allowed and predicting no change gives 1.03", "least_change_taken_as_resolved": "0.65 eV"}}, "failed": {"barrier for electrons": "an error in a change of 1.63 eV, against a bar of 0.50 and 1.60 for predicting no change"}}, "known_limit": "Against 12 measured cases on GaN and SiC, ten of this method's conduction edges were within about 0.8 eV, as often high as low. MgO's was about 3 eV too low, and that of an oxide of Al and Ti 1.5 eV too high. So a change in the barrier for electrons between insulators was no better than predicting none. Where our DFT code holds a lanthanide's 4f shell in the core, it uses pslibrary's PAW files with an added f projector. That projector was set by agreement with VASP, so a repeat in VASP isn't wholly independent.", "caveats": ["The learned potential treated Sm as Y. DFT has Sm with its 4f shell in the core, so the edges leave out any 4f levels.", "By our own rule, a cell is partly crystallised if its cations' strongest Bragg peak is over half a perfect crystal's. Glassy ones have 0.15 to 0.4 of it, and some lie between.", "The hybrid's gaps of these glasses can miss those of real films by about 2 eV either way. Silica's is 9.9 eV against a measured 8.9 (Afanas'ev and Stesmans, 2000), and MgO's barriers on GaN are 2.3 eV for holes and 0.1 for electrons, against a measured 1.2 and 2.8 (Supardan and colleagues, 2019)."], "quench_ps": 13.8, "partly_crystallised": false, "density_g_cm3": 6.254, "optical_permittivity_zz": 3.77, "gap_ev": {"r2scan": 3.172, "hse06": 4.095, "dielectric_dependent_pbe0": 4.953, "dielectric_dependent_pbe0_with_vibrations": 4.676}, "cations": {"Ba": {"anions_around": 5.167, "median_bond_angstrom": 2.667}, "Sm": {"anions_around": 5.75, "median_bond_angstrom": 2.341}}, "largest_force_left_ev_angstrom": 0.01, "structure_from_learned_potential": {"lattice_angstrom": [[11.986, 0.0, 0.0], [0.0, 11.986, 0.0], [0.0, 0.0, 11.986]], "sites_fractional": [["Ba", 0.1422, 0.3749, 0.6119], ["Sm", 0.4107, 0.4443, 0.1791], ["Sm", 0.9797, 0.5255, 0.8766], ["Ba", 0.1428, 0.6745, 0.6271], ["Sm", 0.8867, 0.6571, 0.46], ["Ba", 0.6153, 0.1185, 0.5099], ["Sm", 0.5745, 0.8771, 0.0354], ["Sm", 0.327, 0.7308, 0.1113], ["O", 0.794, 0.4917, 0.4847], ["Ba", 0.3406, 0.0841, 0.053], ["O", 0.2624, 0.8342, 0.7071], ["O", 0.6724, 0.7127, 0.0462], ["Sm", 0.4825, 0.9243, 0.3132], ["Sm", 0.0281, 0.035, 0.0613], ["O", 0.2803, 0.3331, 0.7711], ["O", 0.1184, 0.5276, 0.7635], ["O", 0.1297, 0.4093, 0.9631], ["Sm", 0.0721, 0.3851, 0.1302], ["O", 0.5691, 0.3754, 0.6444], ["Sm", 0.276, 0.4894, 0.8656], ["Sm", 0.6355, 0.6699, 0.2209], ["O", 0.3042, 0.6753, 0.9349], ["Ba", 0.8192, 0.2849, 0.7717], ["O", 0.4321, 0.4379, 0.9775], ["O", 0.0344, 0.523, 0.494], ["Sm", 0.4262, 0.2562, 0.7071], ["Sm", 0.3326, 0.9535, 0.5928], ["O", 0.6633, 0.1711, 0.8433], ["Sm", 0.6241, 0.7661, 0.5155], ["Sm", 0.538, 0.034, 0.8303], ["O", 0.9973, 0.2153, 0.6697], ["Ba", 0.1497, 0.828, 0.8938], ["O", 0.709, 0.2307, 0.0823], ["Sm", 0.7718, 0.4011, 0.1038], ["O", 0.8612, 0.0206, 0.1513], ["O", 0.5572, 0.5913, 0.5226], ["Sm", 0.764, 0.0822, 0.9839], ["Sm", 0.7802, 0.9372, 0.3148], ["O", 0.4618, 0.0736, 0.6604], ["Sm", 0.9075, 0.1646, 0.2721], ["O", 0.6668, 0.4228, 0.9522], ["O", 0.4669, 0.8042, 0.5975], ["O", 0.8457, 0.3333, 0.259], ["O", 0.0584, 0.192, 0.1539], ["O", 0.4792, 0.1046, 0.3416], ["O", 0.1712, 0.0326, 0.9495], ["O", 0.5322, 0.7485, 0.3477], ["O", 0.2734, 0.5722, 0.4888], ["O", 0.3453, 0.3035, 0.5505], ["O", 0.4076, 0.8884, 0.1442], ["Sm", 0.9337, 0.4079, 0.3977], ["Ba", 0.6402, 0.3891, 0.3818], ["O", 0.2289, 0.4348, 0.2191], ["O", 0.593, 0.6387, 0.7937], ["Sm", 0.0261, 0.1108, 0.5263], ["O", 0.0479, 0.7297, 0.4112], ["O", 0.7872, 0.7415, 0.3232], ["O", 0.4622, 0.8749, 0.8878], ["Sm", 0.5499, 0.2794, 0.9731], ["Sm", 0.1521, 0.5732, 0.3471], ["O", 0.928, 0.1192, 0.9278], ["O", 0.9687, 0.7002, 0.9151], ["O", 0.4391, 0.428, 0.3601], ["Ba", 0.3097, 0.2398, 0.3631], ["O", 0.9243, 0.4739, 0.0451], ["O", 0.7774, 0.7093, 0.5995], ["O", 0.5582, 0.0659, 0.0297], ["O", 0.0029, 0.5148, 0.2614], ["O", 0.0899, 0.8612, 0.1153], ["O", 0.73, 0.1335, 0.3309], ["O", 0.8346, 0.4978, 0.7638], ["O", 0.9364, 0.0151, 0.3933], ["O", 0.6516, 0.4949, 0.2021], ["Ba", 0.1226, 0.2088, 0.8519], ["Sm", 0.4187, 0.7329, 0.7659], ["O", 0.6329, 0.9366, 0.2041], ["O", 0.0213, 0.2487, 0.4118], ["O", 0.3366, 0.8824, 0.422], ["Sm", 0.4192, 0.4747, 0.5562], ["O", 0.1903, 0.0508, 0.5249], ["Sm", 0.6866, 0.5316, 0.656], ["Ba", 0.9426, 0.6969, 0.1308], ["Sm", 0.5647, 0.5672, 0.9621], ["Ba", 0.7804, 0.7562, 0.8269], ["O", 0.6949, 0.9338, 0.902], ["O", 0.4723, 0.2689, 0.1488], ["O", 0.647, 0.9317, 0.4443], ["O", 0.4679, 0.6235, 0.1299], ["Ba", 0.136, 0.8946, 0.3312], ["O", 0.4275, 0.1754, 0.8763], ["O", 0.266, 0.6993, 0.2797], ["Sm", 0.6004, 0.1367, 0.1995], ["Sm", 0.3803, 0.7067, 0.4311], ["O", 0.3568, 0.5689, 0.7117]]}, "structure_after_r2scan": {"lattice_angstrom": [[11.861, 0.646, -0.266], [0.646, 12.324, -0.47], [-0.266, -0.47, 12.267]], "sites_fractional": [["Ba", 0.0296, 0.4044, 0.6255], ["Sm", 0.3924, 0.4582, 0.1845], ["Sm", 0.9934, 0.5355, 0.8718], ["Ba", 0.1397, 0.696, 0.6069], ["Sm", 0.8872, 0.6798, 0.4497], ["Ba", 0.5661, 0.1552, 0.5126], ["Sm", 0.5802, 0.8737, 0.0412], ["Sm", 0.3235, 0.7253, 0.1042], ["O", 0.7786, 0.5318, 0.447], ["Ba", 0.3292, 0.0487, 0.0191], ["O", 0.2726, 0.822, 0.6956], ["O", 0.6696, 0.6975, 0.0489], ["Sm", 0.4819, 0.9219, 0.3174], ["Sm", 0.0468, 0.9993, 0.073], ["O", 0.1711, 0.3432, 0.7887], ["O", 0.1281, 0.5833, 0.7658], ["O", 0.1451, 0.5261, 0.0057], ["Sm", 0.0839, 0.4078, 0.1115], ["O", 0.6215, 0.3946, 0.5764], ["Sm", 0.2753, 0.4863, 0.8657], ["Sm", 0.6628, 0.6485, 0.2237], ["O", 0.3595, 0.663, 0.916], ["Ba", 0.7415, 0.3163, 0.761], ["O", 0.4152, 0.4359, 0.9949], ["O", 0.0228, 0.5272, 0.4654], ["Sm", 0.3244, 0.2431, 0.7027], ["Sm", 0.3305, 0.9596, 0.6077], ["O", 0.661, 0.1608, 0.8541], ["Sm", 0.6147, 0.8099, 0.5392], ["Sm", 0.5355, 0.0296, 0.8171], ["O", 0.9266, 0.2174, 0.6788], ["Ba", 0.1477, 0.7914, 0.879], ["O", 0.7068, 0.2213, 0.1047], ["Sm", 0.8042, 0.3572, 0.0692], ["O", 0.8797, 0.9825, 0.1619], ["O", 0.5195, 0.6529, 0.5752], ["Sm", 0.7613, 0.0733, 0.9924], ["Sm", 0.7846, 0.948, 0.3265], ["O", 0.4482, 0.0915, 0.654], ["Sm", 0.9244, 0.1509, 0.2684], ["O", 0.6562, 0.4008, 0.9485], ["O", 0.5169, 0.8801, 0.6815], ["O", 0.952, 0.3104, 0.1947], ["O", 0.1145, 0.0838, 0.2216], ["O", 0.4499, 0.1057, 0.3312], ["O", 0.146, 0.0018, 0.9234], ["O", 0.5621, 0.7465, 0.3605], ["O", 0.282, 0.5789, 0.5022], ["O", 0.3664, 0.2921, 0.5258], ["O", 0.4096, 0.8736, 0.1461], ["Sm", 0.9167, 0.4318, 0.3388], ["Ba", 0.6508, 0.377, 0.3612], ["O", 0.2259, 0.4055, 0.2448], ["O", 0.6009, 0.6252, 0.7986], ["Sm", 0.0102, 0.1322, 0.5379], ["O", 0.0584, 0.7367, 0.4069], ["O", 0.8074, 0.7543, 0.3026], ["O", 0.4467, 0.8941, 0.9003], ["Sm", 0.5285, 0.2712, 0.9797], ["Sm", 0.158, 0.5673, 0.3491], ["O", 0.9283, 0.1355, 0.9953], ["O", 0.9533, 0.7089, 0.9272], ["O", 0.4705, 0.4896, 0.3605], ["Ba", 0.2618, 0.2251, 0.3503], ["O", 0.9504, 0.3929, 0.9674], ["O", 0.7809, 0.7316, 0.598], ["O", 0.5515, 0.0729, 0.0317], ["O", 0.0046, 0.5366, 0.2278], ["O", 0.1401, 0.8241, 0.1006], ["O", 0.7369, 0.1467, 0.3324], ["O", 0.8568, 0.5032, 0.7286], ["O", 0.9551, 0.0144, 0.4035], ["O", 0.752, 0.4751, 0.2149], ["Ba", 0.0531, 0.19, 0.851], ["Sm", 0.4436, 0.7488, 0.7687], ["O", 0.6306, 0.946, 0.2098], ["O", 0.9845, 0.267, 0.4249], ["O", 0.3509, 0.8728, 0.4412], ["Sm", 0.4272, 0.4533, 0.5675], ["O", 0.1927, 0.1077, 0.5975], ["Sm", 0.6982, 0.5543, 0.6201], ["Ba", 0.9553, 0.7235, 0.133], ["Sm", 0.5505, 0.5624, 0.9607], ["Ba", 0.7691, 0.7448, 0.8248], ["O", 0.6943, 0.9212, 0.9086], ["O", 0.4764, 0.2908, 0.1664], ["O", 0.6384, 0.9553, 0.4486], ["O", 0.4881, 0.6083, 0.1421], ["Ba", 0.1467, 0.8896, 0.3279], ["O", 0.3974, 0.1751, 0.871], ["O", 0.2796, 0.6606, 0.2632], ["Sm", 0.5855, 0.1371, 0.2082], ["Sm", 0.4116, 0.6674, 0.411], ["O", 0.3959, 0.4102, 0.7352]]}, "run_times": ["r²SCAN and HSE06 on the channel's crystal in our DFT code (4 atoms): 11 s on 16 vCPUs (Intel Xeon).", "melt, quench and vibrations of the glass with PET-MAD, 6 runs (94 atoms): 1,193 to 1,741 s each on 4 vCPUs (AMD EPYC, Intel Xeon).", "r²SCAN relaxation of the glass in our DFT code, 6 runs (94 atoms): 226 to 768 s each on 16 vCPUs (AMD EPYC, Intel Xeon).", "levels of the glass in our DFT code, once with HSE06 and twice with dielectric-dependent PBE0, 6 runs (94 atoms): 288 to 806 s each on 16 vCPUs (AMD EPYC, Intel Xeon).", "melt and quench of the insulator on the channel with PET-MAD, 10 runs (271 atoms): 1,012 to 1,721 s each on 16 vCPUs (AMD EPYC).", "r²SCAN relaxation of the stack in our DFT code, 10 runs (361 atoms): 541 to 1,032 s each on 16 vCPUs (AMD EPYC)."]}